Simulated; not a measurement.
{"formula": "TiV4Al", "space_group": "Cmmm", "property": "electric field gradients and quadrupole couplings", "method": {"name": "r²SCAN", "program": "dft", "known_error": "In our tests on 74 crystals, none a known magnet or with a U, 83 quadrupole couplings lay typically 10% from the measured ones, but small ones can be far off, and in four salts with nearly degenerate d orbitals Fe's Mössbauer splittings were mostly 1.6 to 3 times too large."}, "notes": ["The gradients are for atoms at rest. Vzz is the tensor's principal value of largest size. A coupling is the size of eQVzz/h, for the isotope's tabulated quadrupole moment Q (Stone, IAEA, INDC(NDS)-0833, 2021). A site's number counts its element's sites in the structure's order.", "The gradients are those of the magnetic state, whose order, uneven filling of the orbitals or slight distortion can give a site a gradient or an asymmetry that the structure's symmetry forbids. Where it makes a site's atoms differ, the largest is given. An NQR line leaves out the hyperfine field of that order, which would split it.", "The remaining notes are on the crystal's structure and ground state.", "r²SCAN can give a metal moments that are too large, or that the real one lacks, and can choose the wrong order.", "r²SCAN's large moments on V made several metals' volumes over 5% too large in our tests."], "caution": "Some of these results are doubtful; see the notes after them.", "structure": {"cell": {"a": 4.37, "b": 9.288, "c": 4.376}, "sites": [["Ti", "2a", 0, 0, 0], ["V", "4i", 0, 0.3176, 0], ["V", "4j", 0, 0.1729, 0.5], ["Al", "2c", 0.5, 0, 0.5]], "relaxed_in": "r²SCAN", "starting_structure": "a calculated one from the Alexandria database"}, "values": {"sites": {"Ti": {"Vzz_1e21_V_per_m2": -4.6, "asymmetry": 0.4, "isotope": "49Ti", "quadrupole_coupling_size_MHz": 27.5, "highest_NQR_line_MHz": 5.79}, "V1": {"Vzz_1e21_V_per_m2": -1.01, "asymmetry": 0.54, "isotope": "51V", "quadrupole_coupling_size_MHz": 1.27, "highest_NQR_line_MHz": 0.263}, "V2": {"Vzz_1e21_V_per_m2": -2.74, "asymmetry": 0.37, "isotope": "51V", "quadrupole_coupling_size_MHz": 3.44, "highest_NQR_line_MHz": 0.727}, "Al": {"Vzz_1e21_V_per_m2": -0.42, "asymmetry": 0.11, "Vzz_axis": "along a", "isotope": "27Al", "quadrupole_coupling_size_MHz": 1.48, "highest_NQR_line_MHz": 0.442}}}, "ground_state": {"method": "r²SCAN", "program": "dft", "energy_above_hull_meV_per_atom": 62, "magnetic_order": "antiferromagnetic"}, "notes_on_the_results": {"notes": ["By Löwdin's projections, Al's p orbital along the axis of Vzz holds 0.98 electrons, and the two across it 0.96 each on average. These counts move charge from anions to cations, so they compare only between sites with like neighbours, and to about 0.03 electron. In our tests an imbalance of under 0.2 electron followed the gradient poorly.", "At Ti, V1 and V2, a coarser mesh of k-points may change the gradient by up to a quarter, or by 0.04 × 10²¹ V/m² where it is small."]}, "run_times": {"this_property": ["r²SCAN single point with electric field gradients, 2 runs (12 atoms, spin-polarised): 22 s (486 k-points) and 40 s (1,100 k-points) on 16 vCPUs (AMD EPYC).", "r²SCAN single point (12 atoms, 486 k-points, spin-polarised): 23 s on 16 vCPUs (AMD EPYC).", "Together these used 23 vCPU-minutes."]}}